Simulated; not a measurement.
{"formula": "Cu2(SO4)3", "space_group": "C2/c", "property": "electric field gradients and quadrupole couplings", "method": {"name": "r²SCAN", "program": "dft", "known_error": "In our tests on 74 crystals, 83 quadrupole couplings of various elements lay typically 10% from the measured ones, and within 25% four times in five, though small ones can be far off."}, "notes": ["The gradients are for atoms at rest. Vzz is the tensor's principal value of largest size. A coupling is the size of eQVzz/h, for the isotope's tabulated quadrupole moment Q (Stone, IAEA, INDC(NDS)-0833, 2021). A site's number counts its element's sites in the structure's order.", "The remaining notes are on the crystal's structure and ground state.", "In our tests on oxides and fluorides of Cu or Ag that is beyond divalent, the gap in r²SCAN was typically 45 to 65% narrower than HSE06's, which may itself be too wide."], "caution": "Some of these results are doubtful; see the notes after them.", "values": {"sites": {"Cu": {"Vzz_1e21_V_per_m2": -20.2, "asymmetry": 0.05, "Vzz_axis": "at 78° to its shortest bond (to O)", "isotope": "63Cu", "quadrupole_coupling_size_MHz": 107, "highest_NQR_line_MHz": 53.7}, "S1": {"Vzz_1e21_V_per_m2": -3.29, "asymmetry": 0.83, "isotope": "33S", "quadrupole_coupling_size_MHz": 5.52, "highest_NQR_line_MHz": 3.06}, "S2": {"Vzz_1e21_V_per_m2": -4.18, "asymmetry": 0.23, "isotope": "33S", "quadrupole_coupling_size_MHz": 7.01, "highest_NQR_line_MHz": 3.54}, "O1": {"Vzz_1e21_V_per_m2": 14.5, "asymmetry": 0.55, "isotope": "17O", "quadrupole_coupling_size_MHz": 8.95, "highest_NQR_line_MHz": 2.55}, "O2": {"Vzz_1e21_V_per_m2": 12.8, "asymmetry": 0.31, "isotope": "17O", "quadrupole_coupling_size_MHz": 7.93, "highest_NQR_line_MHz": 2.34}, "O3": {"Vzz_1e21_V_per_m2": 14.7, "asymmetry": 0.75, "isotope": "17O", "quadrupole_coupling_size_MHz": 9.07, "highest_NQR_line_MHz": 2.5}, "O4": {"Vzz_1e21_V_per_m2": 11.1, "asymmetry": 0.05, "isotope": "17O", "quadrupole_coupling_size_MHz": 6.85, "highest_NQR_line_MHz": 2.06}, "O5": {"Vzz_1e21_V_per_m2": 13.2, "asymmetry": 0.76, "isotope": "17O", "quadrupole_coupling_size_MHz": 8.16, "highest_NQR_line_MHz": 2.25}, "O6": {"Vzz_1e21_V_per_m2": 13.3, "asymmetry": 0.59, "isotope": "17O", "quadrupole_coupling_size_MHz": 8.25, "highest_NQR_line_MHz": 2.34}}}, "structure": {"cell": {"a": 13.57, "b": 8.125, "c": 9.406, "beta": 124.6}, "sites": [["Cu", "8f", 0.1168, 0.2457, 0.043], ["S", "4e", 0, 0.4857, 0.25], ["S", "8f", 0.1421, 0.1046, 0.6568], ["O", "8f", 0.0193, 0.1308, 0.6201], ["O", "8f", 0.0588, 0.3932, 0.187], ["O", "8f", 0.0992, 0.4088, 0.891], ["O", "8f", 0.1543, 0.1567, 0.5235], ["O", "8f", 0.1677, 0.0755, 0.2037], ["O", "8f", 0.2213, 0.1873, 0.8283]], "relaxed_in": "r²SCAN", "starting_structure": "a calculated one from the Alexandria database"}, "ground_state": {"method": "r²SCAN", "program": "dft", "energy_above_hull_meV_per_atom": 94, "magnetic_order": "none"}, "notes_on_the_results": {"notes": ["Among the atoms of Cu, Vzz lies along 2 different directions.", "By Löwdin's projections, Cu's d orbitals hold 9.15 electrons, and dxy + dx²−y² − (dxz + dyz)/2 − dz² is −0.72, with z along the axis of Vzz. These counts move charge from anions to cations, so they compare only between sites with like neighbours, and to about 0.03 electron. A positive imbalance makes Vzz more positive, but uneven p orbitals, which aren't counted, often outweigh it.", "Where the asymmetry is near 1, Vzz's sign and axis say little.", "The remaining notes are on the crystal's structure and ground state.", "Another structure of this formula, one from the Materials Project in space group R-3, lies 56 meV per atom below the crystal."]}, "run_times": {"this_property": ["r²SCAN single point with electric field gradients (34 atoms, 96 k-points): 24 s on 16 vCPUs (Intel Xeon).", "r²SCAN single point (34 atoms, 96 k-points): 30 s on 16 vCPUs (Intel Xeon).", "Together these used 14 vCPU-minutes."]}}